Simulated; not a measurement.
{"formula": "Ti2PdAl3", "space_group": "P6_3/mmc", "property": "relaxed structure and formation energy", "method": {"name": "r²SCAN", "program": "dft", "known_error": "On alloys and other crystals with few anions or none in our tests, it missed measured formation enthalpies by 0.05 eV per atom and volumes by 1.5% on average. Its competing phases and elements may have used any of our builds. Put on one zero, their energies agreed within 0.13 meV per atom in nine of ten, but about one magnetic run in fifty ended in another state."}, "notes": ["A learned potential took the relaxation's first steps, and DFT finished it. No distortion of lower symmetry was looked for, except any that an order of spins or orbitals brings, so the crystal may be unstable against one.", "The hull is built from a list of measured and predicted phases of these elements, in the same method. Most of those were relaxed by a learned potential and then loosely by DFT, which in a few left the potential's cell as it was.", "In our tests the cohesive energies of 22 transition metals missed by 0.4 eV per atom on average, and a compound carries its elements' errors in proportion.", "The states at the Fermi level are averaged over about 0.1 eV.", "The formation energy is relative to ω-Ti (lower in r²SCAN than its usual form), fcc Pd (ferromagnetic in r²SCAN, unlike the real metal; the moments lower that metal by about 10 meV per Pd atom) and fcc Al.", "Our list of phases has no other structure of this formula, so none was compared.", "r²SCAN can give a metal moments that are too large, or that the real one lacks, and can choose the wrong order."], "values": {"formation_energy_eV_per_atom": -0.625, "energy_above_hull_meV_per_atom": 0, "cohesive_energy_eV_per_atom": 4.67, "band_gap_eV": 0.0, "states_at_fermi_level_per_eV_per_atom": 0.52, "unenhanced_sommerfeld_coefficient_mJ_per_K2_per_mol_of_atoms": 1.22, "density_g_per_cm3": 4.98, "volume_Å3_per_atom": 15.74, "magnetic_order": "ferromagnetic", "kind_of_order_is_decided_in_this_method": true, "net_moment_μB_per_formula_unit": 2.61, "dimensions_of_bonding": 3, "is_polar": false, "nearest_neighbours_Å": {"Pd–Al": 2.53, "Ti–Ti": 2.92}, "neighbours": {"Ti": "4 Ti (1 at 2.92 and 3 at 3.20 Å), 9 Al (3 at 2.95 and 6 at 2.98 Å) and 3 Pd at 3.06 Å", "Pd": "6 Al at 2.53 Å and 6 Ti at 3.06 Å [icosahedron]", "Al": "2 Pd at 2.53 Å, 4 Al (2 at 2.54 and 2 at 2.66 Å) and 6 Ti (2 at 2.95 and 4 at 2.98 Å) [icosahedron]"}, "lowest_mixture_of_other_formulas": [{"formula": "TiAl", "space_group": "P4/mmm", "share_of_atoms": 0.667, "formation_energy_eV_per_atom": -0.444, "structure_is_from": "the Materials Project"}, {"formula": "PdAl", "space_group": "P2_13", "share_of_atoms": 0.333, "formation_energy_eV_per_atom": -0.926, "structure_is_from": "the Materials Project"}], "energy_above_that_mixture_meV_per_atom": -21}, "structure": {"cell": {"a": 5.205, "c": 8.049}, "sites": [["Ti", "4f", "1/3", "2/3", 0.0685], ["Pd", "2a", 0, 0, 0], ["Al", "6h", 0.8295, 0.659, 0.25]], "relaxed_in": "r²SCAN", "before_relaxation": {"source": "a calculated one from the Alexandria database", "space_group": "P6_3/mmc", "cell": {"a": 5.224, "c": 8.066}, "sites": [["Ti", "4f", "1/3", "2/3", 0.0718], ["Pd", "2a", 0, 0, 0], ["Al", "6h", 0.8291, 0.6582, 0.25]]}}, "notes_on_the_results": {"notes": ["The relaxed crystal is itself among the listed phases, one built by analogy with a form of Hf₂PdAl₃."]}, "run_times": {"relaxation_and_ground_state": ["The learned potential PET-MAD, first guess at the structure, which DFT may not use (12 atoms): 8 s on 4 vCPUs (AMD EPYC).", "r²SCAN single point, 4 runs (12 atoms): from 9 s (320 k-points, light settings) to 33 s (320 k-points, spin-polarised, light settings) on 4 vCPUs (AMD EPYC), summing to 65 s.", "r²SCAN single point, 10 runs (spin-polarised): from 7 s (12 atoms, 320 k-points, light settings) to 92 s (48 atoms, 216 k-points) on 16 vCPUs (AMD EPYC), summing to 4.8 min.", "r²SCAN relaxation, 4 runs (spin-polarised, 5 steps): from 11 s (12 atoms, 245 k-points) to 46 s (48 atoms, 54 k-points) on 16 vCPUs (AMD EPYC), summing to 2.1 min.", "r²SCAN single point (12 atoms, 320 k-points, spin-polarised, light settings): 98 s on 4 vCPUs (AMD EPYC).", "r²SCAN single point with band energies (12 atoms, 864 k-points, bands at 125 k-points, spin-polarised): 19 s on 16 vCPUs (AMD EPYC).", "Together these used 2.1 vCPU-hours."]}}